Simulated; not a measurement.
{"formula": "Zr3SnO8", "space_group": "I-42m", "property": "infrared spectrum", "method": {"name": "r²SCAN, from the harmonic vibrations at Γ and the Born charges", "program": "dft", "known_error": "In our tests of r²SCAN on 200 measured infrared and Raman lines of 41 crystals, half of the frequencies were within 1.6% and nine in ten within 7%, soft ones worst, but no intensity was compared with a measurement."}, "notes": ["By symmetry, the optical modes are 4A1 + 3B1, seen in Raman spectra alone; 6B2 + 9E, seen in both Raman and infrared spectra; and 2A2, seen in neither.", "Only a few kinds of bond are examined in naming a mode's motion, so it may also stretch others.", "The lines are at their harmonic, transverse frequencies. Stability away from Γ wasn't calculated. Intensities are areas, averaged over directions and for a mole of the formula as it's written. A relative one has the largest as 100, and is null where symmetry forbids the line. Brackets give the direction of the field that is absorbed. Only the main shares of the kinetic energy are given.", "The values leave out spin–orbit coupling.", "The remaining notes are on the crystal's structure and ground state.", "The gap in r²SCAN is typically 20 to 30% too narrow, by our tests."], "caution": "Some of these results are doubtful; see the notes after them.", "values": {"infrared_active_lines": 15, "strongest_line_cm-1": 521, "its_intensity_km_per_mol": 3503, "total_intensity_km_per_mol": 13489, "highest_polar_longitudinal_frequency_cm-1": 746, "lines": [{"frequency_cm-1": 45, "symmetry": "B2 (∥ c)", "relative_intensity": 4, "raman_active": true, "kinetic_energy": "Sn 49%, O 35%, Zr 15%"}, {"frequency_cm-1": 83, "symmetry": "E (⊥ c)", "relative_intensity": 68, "raman_active": true, "kinetic_energy": "O 84%"}, {"frequency_cm-1": 121, "symmetry": "B1", "relative_intensity": null, "raman_active": true, "kinetic_energy": "Zr 77%, O 23%"}, {"frequency_cm-1": 143, "symmetry": "E (⊥ c)", "relative_intensity": 4, "raman_active": true, "kinetic_energy": "Zr 68%, Sn 27%"}, {"frequency_cm-1": 151, "symmetry": "A2", "relative_intensity": null, "raman_active": false, "kinetic_energy": "O 100%", "motion": "stretches Zr–O"}, {"frequency_cm-1": 237, "symmetry": "E (⊥ c)", "relative_intensity": 16, "raman_active": true, "kinetic_energy": "Zr 64%, Sn 24%"}, {"frequency_cm-1": 237, "symmetry": "A1", "relative_intensity": null, "raman_active": true, "kinetic_energy": "O 100%"}, {"frequency_cm-1": 245, "symmetry": "B2 (∥ c)", "relative_intensity": 32, "raman_active": true, "kinetic_energy": "O 50%, Zr 46%"}, {"frequency_cm-1": 251, "symmetry": "E (⊥ c)", "relative_intensity": 3, "raman_active": true, "kinetic_energy": "Zr 86%"}, {"frequency_cm-1": 295, "symmetry": "B2 (∥ c)", "relative_intensity": 4, "raman_active": true, "kinetic_energy": "Zr 72%, O 17%"}, {"frequency_cm-1": 303, "symmetry": "B1", "relative_intensity": null, "raman_active": true, "kinetic_energy": "O 78%, Zr 22%"}, {"frequency_cm-1": 307, "symmetry": "A1", "relative_intensity": null, "raman_active": true, "kinetic_energy": "O 100%"}, {"frequency_cm-1": 393, "symmetry": "B2 (∥ c)", "relative_intensity": 63, "raman_active": true, "kinetic_energy": "O 85%", "motion": "stretches Zr–O"}, {"frequency_cm-1": 395, "symmetry": "E (⊥ c)", "relative_intensity": 1, "raman_active": true, "kinetic_energy": "O 93%"}, {"frequency_cm-1": 415, "symmetry": "E (⊥ c)", "relative_intensity": 83, "raman_active": true, "kinetic_energy": "O 88%", "motion": "stretches Zr–O"}, {"frequency_cm-1": 471, "symmetry": "E (⊥ c)", "relative_intensity": 2, "raman_active": true, "kinetic_energy": "O 92%", "motion": "stretches Zr–O"}, {"frequency_cm-1": 521, "symmetry": "E (⊥ c)", "relative_intensity": 100, "raman_active": true, "kinetic_energy": "O 91%", "motion": "stretches Zr–O"}, {"frequency_cm-1": 562, "symmetry": "B2 (∥ c)", "relative_intensity": 2, "raman_active": true, "kinetic_energy": "O 92%"}, {"frequency_cm-1": 580, "symmetry": "B1", "relative_intensity": null, "raman_active": true, "kinetic_energy": "O 99%", "motion": "stretches Zr–O"}, {"frequency_cm-1": 631, "symmetry": "A1", "relative_intensity": null, "raman_active": true, "kinetic_energy": "O 100%", "motion": "stretches Zr–O"}, {"frequency_cm-1": 677, "symmetry": "B2 (∥ c)", "relative_intensity": 0, "raman_active": true, "kinetic_energy": "O 96%", "motion": "stretches Sn–O"}, {"frequency_cm-1": 697, "symmetry": "A2", "relative_intensity": null, "raman_active": false, "kinetic_energy": "O 100%", "motion": "stretches Zr–O"}, {"frequency_cm-1": 702, "symmetry": "E (⊥ c)", "relative_intensity": 3, "raman_active": true, "kinetic_energy": "O 95%", "motion": "stretches Sn–O and Zr–O"}, {"frequency_cm-1": 717, "symmetry": "A1", "relative_intensity": null, "raman_active": true, "kinetic_energy": "O 100%", "motion": "stretches Sn–O and Zr–O"}]}, "structure": {"cell": {"a": 5.094, "c": 10.541}, "sites": [["Zr", "2a", 0, 0, 0], ["Zr", "4d", 0, 0.5, 0.25], ["Sn", "2b", 0, 0, 0.5], ["O", "8i", 0.2197, 0.2197, 0.1557], ["O", "8i", 0.2358, 0.2358, 0.4041]], "relaxed_in": "r²SCAN", "starting_structure": "a calculated one from the Alexandria database"}, "ground_state": {"method": "r²SCAN", "program": "dft", "energy_above_hull_meV_per_atom": 54, "magnetic_order": "none"}, "notes_on_the_results": {"notes": ["The second strongest line, at 415 cm⁻¹, is 83% as strong as the strongest, so a small error could make them change places.", "The Born charges, as means over directions and each element's atoms, are 5.40 for Zr, 4.29 for Sn and −2.56 for O. A line's dipole needn't follow from the mean Born charges, since their principal values run from −3.71 to −1.71 for O.", "In this method a strain lowers the structure's energy, so it is mechanically unstable, and these values are for it undistorted."]}, "run_times": {"this_property": ["r²SCAN DFPT Γ-point phonons, permittivity and Born charges with their ground state (12 atoms, 75 k-points, further k-points of its own for the field's response): 24 s on 16 vCPUs (AMD EPYC)."]}}